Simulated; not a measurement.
{"formula": "TiNBr", "space_group": "Pmmn", "property": "point defect", "of": {"defect": "Br vacancy"}, "method": {"name": "DD-RSH-CAM supercell at one k-point, with the atoms held where r²SCAN+rVV10 left them after a search in PBEsol, and corrected for its size", "program": "VASP 6.6.1, with our DFT code for the band gap and the permittivities, and pydefect 0.10.1 for the correction", "known_error": "Seven anion vacancies' levels were 0.2 eV from measured ones on average."}, "notes": ["Charges from +1 to −1 were calculated, in a supercell of 48 atoms whose images lie 10.3 Å apart. There, at one mean-value k-point, away from Γ, VASP relaxed five defect structures with PBEsol, and then, with r²SCAN+rVV10, the best at each charge that the defect held. A relaxation stops, often at its first step in the second functional, once it is predicted to gain under 4 meV more in the first or 8 meV in the second, and that gain is counted. One that runs out of steps may have up to 50 meV left. The size correction (after Kumagai and Oba) uses a static permittivity of 5 to 78 by axis.", "A shallow level's depth isn't the hybrid's own, since the model takes its mass and permittivity from the study in r²SCAN."], "caution": "Some of these results are doubtful; see the notes after them.", "structure": {"origin_choice": 2, "cell": {"a": 3.354, "b": 3.913, "c": 8.333}, "sites": [["Ti", "2a", 0.25, 0.25, 0.0903], ["N", "2b", 0.25, 0.75, 0.041], ["Br", "2b", 0.25, 0.75, 0.6718]], "relaxed_in": "r²SCAN+rVV10", "starting_structure": "a measured one from the Crystallography Open Database"}, "values": {"host_band_gap_eV": 2.19, "stable_charges": [1, 0], "further_charges_may_be_stable": true, "transition_levels": [{"charges": "+1/0", "above_valence_band_eV": 2.18, "below_conduction_band_eV": 0.01, "kind": "shallow donor"}]}, "ground_state": {"method": "r²SCAN+rVV10", "program": "our DFT code", "energy_above_hull_meV_per_atom": 0, "magnetic_order": "none"}, "notes_on_the_results": {"notes": ["VASP then ran DD-RSH-CAM on two of the defect's structures and on the perfect cell, with the atoms held. Those are the states that were stable in r²SCAN or might become so, and the hybrid hasn't tested any other charge. The valence-band top is the perfect cell's highest level, moved by r²SCAN's step from its k-point to the true top, and the gap of 2.2 eV is DD-RSH-CAM's by our DFT code. DD-RSH-CAM's share of exact exchange falls from 100% at short range to 13% at long range, which is the inverse of the crystal's electronic permittivity, and is half way between at 0.4 Å. Where a band edge is made of d levels whose shell isn't full, DD-RSH-CAM's gap can be far too wide: by 1 to 3 eV in the monoxides from MnO to NiO (Liu et al., 2020, J. Phys.: Condens. Matter 32, 015502). In our tests it is 0.7 eV too wide in TiO₂, whose shell is empty, and in LiCoO₂, whose cobalt has no moment, it is 6.5 eV where HSE06 gives 4.2.", "As the Fermi level rises through the gap, the defect's charge goes from +1 to 0. (+1/0) is shallow: no deeper state of its electron was found, and a hydrogen-like model with a calculated band mass of 0.4 free-electron masses binds it by roughly 0.01 eV. No negative state was found to be stable in the gap.", "Counting from the valence-band top, the study from r²SCAN+rVV10's energies, in HSE06's gap of 1.6 eV, has (+1/0) shallow, about 0.01 eV from the conduction-band bottom by a hydrogen-like model.", "At a charge of +1, its 2 nearest Ti (at first 2.60 Å away) move about 0.15 Å outwards, and its nearest N (at first 3.08 Å away) moves about 0.2 Å inwards.", "In DD-RSH-CAM some of the charge is in a band at a charge of 0, so that state is left out.", "These further numbers aren't settled. A state at a charge of 0 isn't counted, since some of the charge is in a band. If it is counted, then by DD-RSH-CAM's own states, at +1 and 0, (+1/0) lies 0.03 eV below the conduction-band bottom. The energy of so spread an electron depends on the cell. At its one k-point, the perfect crystal's lowest empty level lies 0.42 eV above the conduction-band bottom, and the electron gains up to 0.25 eV by exchange with itself.", "The study in r²SCAN has these doubts, which the hybrid hasn't tested. With the Fermi level at the valence-band top, N on Br's site and a distant vacancy of N together cost 4.0 eV less, so there this vacancy may turn into such a pair.", "The remaining notes are on the crystal's structure and ground state.", "At its size, the gap in r²SCAN+rVV10 is typically 20 to 40% too narrow, by our tests, and can be under half the real one."]}, "run_times": {"this_property": ["Our DFT code, r²SCAN DFPT permittivity and Born charges with their ground state (6 atoms, 210 k-points, 1,666-point k-mesh for the density and further k-points of its own for the field's response): 2.7 min on 4 vCPUs (Intel Xeon 6975P-C).", "Our DFT code, RPA@r²SCAN dielectric matrix at one q-point with its ground state (6 atoms, 4 k-points, 982 empty bands, 150 eV screening cutoff): 10 s on 16 vCPUs (Intel Xeon).", "Our DFT code, DD-RSH-CAM single point (6 atoms, 128 k-points): 26 s on 16 vCPUs (Intel Xeon).", "Our DFT code, r²SCAN single point, 2 runs (6 atoms): 5 s (336 k-points) and 7 s (80 k-points) on 4 vCPUs.", "Our DFT code, r²SCAN single point with band energies, 2 runs (6 atoms, 210 k-points): 4 s (bands at 12 k-points) and 13 s (bands at 219 k-points) on 4 vCPUs.", "Our DFT code, HSE06 single point (6 atoms, 128 k-points): 12 s on 16 vCPUs (Intel Xeon).", "Our DFT code, r²SCAN single point with band energies (6 atoms, 216 k-points, bands at 4 k-points): 7 s on 4 vCPUs (Intel Xeon).", "Our DFT code, r²SCAN DFPT Γ-point phonons, permittivity and Born charges with their ground state (6 atoms, 210 k-points, 1,666-point k-mesh for the density and further k-points of its own for the field's response): 2.3 min on 16 vCPUs (Intel Xeon).", "pydefect, finite-size charge corrections, 5 runs: 2 s each on 4 vCPUs, summing to 10 s.", "Its runs, timed or not, include those on the perfect crystal, and the semilocal search for the defect's structures."]}}